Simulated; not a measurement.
{"title": "SiH₂I₂(g) → SiH₂I* + I*, at an adatom and the nearest rest atom (bare Si and bare Si) on Si(111)-2×2 with adatoms", "sort": "dissociative adsorption", "process": "epitaxy on Si from the vapour, or its doping, pretreatment or contamination", "equation": "SiH₂I₂(g) → SiH₂I* + I*", "surface": "Si(111)-2×2 with adatoms: one adatom over a second-layer atom (the T4 site) and one rest atom in each 2×2 unit, as a model of the clean face's larger reconstruction. It is clean. The site is an adatom and the nearest rest atom (Si and Si), which are bare. In the equation, * marks a group on the surface.", "molecules": ["diiodosilane"], "series": [{"series": "dissociative adsorption, as the reaction changes (crystal: Si; face: (111)-2×2 with adatoms; cover of the other sites: none; at an adatom and the nearest rest atom (bare Si and bare Si))", "what_changes": "the reaction", "here": "SiH₂I₂(g) → SiH₂I* + I*"}, {"series": "dissociative adsorption, as the crystal changes (reaction: SiH₂I₂(g) → SiH₂I* + I*; face: (111)-2×2 with adatoms; cover of the other sites: none; site: an adatom and the nearest rest atom)", "what_changes": "the crystal", "here": "Si, at an adatom and the nearest rest atom (bare Si and bare Si)"}], "method": {"slab": "The slab has 8 atomic layers, and was built at the bulk's r²SCAN+rVV10 lattice constants. Its lowest two layers are held, as is the underside's ending of H. The top's reconstruction and cover were chosen, and weren't tested against others. For this record DFT relaxed all but the 36 held atoms of the slab's 111 (Si₉₉H₁₂), in a periodic cell of 13.31 by 13.31 Å at 60° (1.54 nm²) that is 32.5 Å high.", "dft": "Plane-wave PAW DFT in our DFT code, with a cutoff of 510 eV (around which the plane waves fade out), a 2×2 mesh of k-points shifted from Γ by 0.5 and 0.5 of a step, Gaussian smearing of 0.02 eV and a dipole correction. Each gas is one molecule in a box, at the same cutoff. Structures were converged on r²SCAN+rVV10's own forces, to 0.03 eV/Å unless a doubt says otherwise, by our optimiser, in which a learned potential only chooses the next point. Each energy is then a single point with a search for lower electronic states, magnetic ones included. The values in HSE06-D3(BJ), rev-vdW-DF2 and RPBE are such single points on r²SCAN+rVV10's structures, and not those methods' own minima or saddles. RPBE has no dispersion term, so can put a state that dispersion binds, as it does a large adsorbed molecule, far too high.", "search": "Paths were searched with the potential PET-MAD (PET-MAD-S 1.6, learned from r²SCAN without spin), with D3(BJ) added. From 4 choices of reacting atoms it relaxed 104 poses with the bonds half made, tried to climb from 22 of them to saddles, and drove the bonds from 10 other starts, and found 8 paths, repeats included. The choices were of these sorts: SiH₂I goes to the Si adatom and I to the Si rest atom; SiH₂I goes to the Si rest atom and I to the Si adatom. 5 of the lowest paths were then tried in DFT. The record gives one that runs downhill from the gas if there is one, and otherwise the lowest, preferring those without side reactions. Each saddle has a negative curvature in DFT, and was followed down on both sides. A lower path, or another reaction altogether, may exist. Any barrier between the gas and the path's start wasn't searched for in DFT.", "zero_point_terms": "They are harmonic, from the vibrations of 16 atoms at and around the reacting bonds, with all the others held. Each is for r²SCAN+rVV10's own states, and needn't suit a method whose value is between others.", "warnings": "The optimiser's points go through the program's interface for dynamics, which can warn of a trajectory's energy whenever the search jumps to an unrelated structure. A real change of electronic state at a given structure shows against its single point, and is then listed as a doubt."}, "known_errors": ["This sort of step missed our check against measurements. Against 3 measured activation energies of hydrides' and HCl's sticking on Si(001) and Ge(001), with zero-point terms added and the lowest of our mechanisms for each, r²SCAN+rVV10 was off by 0.33 eV on average (98% of their mean size), and too low in each. On the same structures the error was 0.26 eV (77%) in HSE06-D3(BJ), 0.21 eV (62%) in rev-vdW-DF2, 0.19 eV (57%) in RPBE. An apparent activation energy of sticking is only a rough measure of the saddle's energy from the gas.", "In 94 random steps of this kind, a second search with two to four times the tries found a path more than 0.1 eV lower, or one with no barrier, in 6, where barriers averaged 1.0 eV. Six slower ones hadn't ended, and neither search can find a mechanism that wasn't among its routes.", "On our structures, mostly of non-metals, VASP's single points repeated 133 of r²SCAN+rVV10's barriers to 0.008 eV on average (1% of their mean size), and 159 reaction energies to 0.012 eV (1%). A finer k-mesh moved such values by under 0.01 eV on average (under 1%), and by 0.17 eV at most.", "Energies are electronic ones, extrapolated to no smearing, with no zero-point, thermal or entropy terms and no spin–orbit coupling. They hold for this slab and coverage, and the slab's size wasn't varied for this case."], "reacting_bonds": {"site_and_mechanism": "SiH₂I goes to the Si rest atom and I to the Si adatom", "bonds_to_form": ["Si112–Si3", "I113–Si110"], "bonds_to_break": ["Si112–I113"], "bonds_free_to_break_or_stay": ["Si110–Si4"]}, "outcome": "One saddle was found on the path.", "values": [{"quantity": "barrier", "definition": "The energy of the saddle less that of the adsorbed complex. The path itself starts 0.16 eV above the latter, and no barrier between those two was calculated.", "eV": {"r²SCAN+rVV10": 0.26, "HSE06-D3(BJ)": 0.32, "rev-vdW-DF2": 0.28, "RPBE": 0.15}, "agreement": "The slab's 3 methods with dispersion span 0.06 eV, or 23% of r²SCAN+rVV10's value.", "zero_point_term_to_add_eV": {"r²SCAN+rVV10": -0.01}}, {"quantity": "saddle's energy from the gas", "definition": "The energy of the saddle less that of the reactants apart. It's negative where the saddle lies below the gas's level.", "eV": {"r²SCAN+rVV10": -0.35, "HSE06-D3(BJ)": -0.6, "rev-vdW-DF2": -0.34, "RPBE": 0.3}, "agreement": "The slab's 3 methods with dispersion agree on the sign, and span 0.26 eV, or 74% of r²SCAN+rVV10's value. RPBE, without dispersion, has the opposite sign to r²SCAN+rVV10.", "zero_point_term_to_add_eV": {"r²SCAN+rVV10": -0.01}}, {"quantity": "reverse barrier", "definition": "The energy of the saddle less that of the path's end.", "eV": {"r²SCAN+rVV10": 2.1, "HSE06-D3(BJ)": 2.25, "rev-vdW-DF2": 1.93, "RPBE": 1.83}, "agreement": "The slab's 3 methods with dispersion span 0.32 eV, or 15% of r²SCAN+rVV10's value.", "zero_point_term_to_add_eV": {"r²SCAN+rVV10": -0.04}}, {"quantity": "largest rise", "definition": "Each method's own largest rise from one state to a later one, between the reactants and the products, among the states that it calculated. In r²SCAN+rVV10 it's from the adsorbed complex to the saddle.", "eV": {"r²SCAN+rVV10": 0.26, "HSE06-D3(BJ)": 0.32, "rev-vdW-DF2": 0.28, "RPBE": 0.3}, "agreement": "The slab's 3 methods with dispersion span 0.06 eV, or 23% of r²SCAN+rVV10's value.", "zero_point_term_to_add_eV": {"r²SCAN+rVV10": -0.01}}, {"quantity": "adsorption energy", "definition": "The energy of the adsorbed complex less that of the reactants apart. It's negative where the gas binds, before it reacts. Only places near the reacting sites were searched.", "eV": {"r²SCAN+rVV10": -0.61, "HSE06-D3(BJ)": -0.92, "rev-vdW-DF2": -0.62, "RPBE": 0.16}, "agreement": "The slab's 3 methods with dispersion agree on the sign, and span 0.31 eV, or 51% of r²SCAN+rVV10's value. RPBE, without dispersion, has the opposite sign to r²SCAN+rVV10.", "zero_point_term_to_add_eV": {"r²SCAN+rVV10": 0.01}}, {"quantity": "reaction energy", "definition": "The energy of the path's end less that of the reactants apart. It's negative where the step releases energy. The product is the minimum in which this path ends, and may not be the lowest.", "eV": {"r²SCAN+rVV10": -2.44, "HSE06-D3(BJ)": -2.85, "rev-vdW-DF2": -2.27, "RPBE": -1.52}, "agreement": "The slab's 3 methods with dispersion agree on the sign, and span 0.58 eV, or 24% of r²SCAN+rVV10's value. RPBE, without dispersion, has the same sign as r²SCAN+rVV10.", "zero_point_term_to_add_eV": {"r²SCAN+rVV10": 0.03}}], "rate_constants": {"about": "log₁₀ of rates in s⁻¹ over one saddle at one site, by harmonic transition-state theory. Each takes its method's energies, and r²SCAN+rVV10's quantum vibrations of the atoms that the zero-point terms cover, with those under 50 cm⁻¹ raised to that. The spread is that of the methods with dispersion. It isn't the whole error, since tunnelling, other paths, anharmonic motion and the other atoms' entropy are left out. None is given where a barrier is too low for the theory, or from a molecule that the method binds by under 3kT. They haven't been checked against measurements, and aren't rates of growth or etching.", "tables": [{"of": "From the gas over the saddle. It's for a free site and an ideal gas at 1 Torr, and holds while adsorbed molecules mostly desorb again. None is given where they would mostly fill the site.", "rates": [{"celsius": 400, "log10_per_second": {"r²SCAN+rVV10": 2.3, "HSE06-D3(BJ)": 4.2, "rev-vdW-DF2": 2.3, "RPBE": -2.5}, "spread_in_decades": 1.9}, {"celsius": 600, "log10_per_second": {"r²SCAN+rVV10": 1.9, "HSE06-D3(BJ)": 3.4, "rev-vdW-DF2": 1.9, "RPBE": -1.8}, "spread_in_decades": 1.5}, {"celsius": 800, "log10_per_second": {"r²SCAN+rVV10": 1.7, "HSE06-D3(BJ)": 2.9, "rev-vdW-DF2": 1.7, "RPBE": -1.3}, "spread_in_decades": 1.2}, {"celsius": 1000, "log10_per_second": {"r²SCAN+rVV10": 1.6, "HSE06-D3(BJ)": 2.6, "rev-vdW-DF2": 1.6, "RPBE": -0.9}, "spread_in_decades": 1.0}]}, {"of": "From the adsorbed complex over the saddle. The molecule can desorb instead, so this doesn't rank gases by how readily they react.", "rates": [{"celsius": 400, "log10_per_second": {"r²SCAN+rVV10": 10.3, "HSE06-D3(BJ)": 9.8, "rev-vdW-DF2": 10.1, "RPBE": null}, "spread_in_decades": 0.5}, {"celsius": 600, "log10_per_second": {"r²SCAN+rVV10": 10.7, "HSE06-D3(BJ)": 10.4, "rev-vdW-DF2": 10.6, "RPBE": null}, "spread_in_decades": 0.3}, {"celsius": 800, "log10_per_second": {"r²SCAN+rVV10": 11.0, "HSE06-D3(BJ)": 10.7, "rev-vdW-DF2": 10.9, "RPBE": null}, "spread_in_decades": 0.3}, {"celsius": 1000, "log10_per_second": {"r²SCAN+rVV10": 11.2, "HSE06-D3(BJ)": 10.9, "rev-vdW-DF2": 11.1, "RPBE": null}, "spread_in_decades": 0.3}]}, {"of": "Backwards from the path's end over the saddle.", "rates": [{"celsius": 400, "log10_per_second": {"r²SCAN+rVV10": -2.8, "HSE06-D3(BJ)": -3.9, "rev-vdW-DF2": -1.5, "RPBE": -0.8}, "spread_in_decades": 2.4}, {"celsius": 600, "log10_per_second": {"r²SCAN+rVV10": 0.8, "HSE06-D3(BJ)": -0.1, "rev-vdW-DF2": 1.8, "RPBE": 2.3}, "spread_in_decades": 1.9}, {"celsius": 800, "log10_per_second": {"r²SCAN+rVV10": 3.0, "HSE06-D3(BJ)": 2.3, "rev-vdW-DF2": 3.8, "RPBE": 4.3}, "spread_in_decades": 1.5}, {"celsius": 1000, "log10_per_second": {"r²SCAN+rVV10": 4.6, "HSE06-D3(BJ)": 4.0, "rev-vdW-DF2": 5.3, "RPBE": 5.6}, "spread_in_decades": 1.3}]}]}, "notes": ["HSE06-D3(BJ)'s values are less sure, since the program warned of the saddle (dispersion reference change)."], "states": {"about": "All of these are r²SCAN+rVV10's, unless a key names another method. An atom's number is its place in the cell, and a bonded neighbour is any atom within about 1.3 times the sum of the covalent radii, which at a saddle can be a mere contact. Energies count from the surface before the step, with any arriving gas far away. An imaginary wavenumber is from DFT's curvature along a direction that the optimiser's model gave, so its size is a lower limit. Stiff vibrations are the harmonic ones above 1300 cm⁻¹, of the atoms around the reacting bonds alone. Bader's charges are left out where their basins were doubtful, and on a slab with covalent bonds between like atoms, where their signs can mislead. Löwdin's are on another scale, and are too positive by the electrons that their orbitals miss, as their mean shows. A slab's gap and edges are those of the whole thin slab at its k-points, surface states and underside included, so they aren't the material's own. Those points omit Γ, so they can overstate even the slab's gap, and serve only to compare states. Where a molecule has no bound empty level, its LUMO is a state of its box. The dipole is the whole cell's, and is positive where its positive end is on top.", "in_order": [{"state": "the surface before the step", "is": "a minimum", "lengths_Å": {"Si110–Si4": 2.47}, "bonded_neighbours_Å": {"Si3": "Si15 2.36, Si17 2.36, Si14 2.36", "Si4": "Si16 2.39, Si13 2.40, Si18 2.40, Si110 2.47", "Si110": "Si16 2.40, Si2 2.47, Si4 2.47, Si6 2.47"}, "loewdin_charges_e": {"Si3": -0.18, "Si4": 0.07, "Si110": 0.15, "mean of all atoms": 0.04}, "gap_eV": {"r²SCAN+rVV10": 0.8, "HSE06-D3(BJ)": 1.12}, "band_edges_from_the_vacuum_eV": {"r²SCAN+rVV10": {"highest_filled": -5.12, "lowest_empty": -4.32}, "HSE06-D3(BJ)": {"highest_filled": -5.25, "lowest_empty": -4.13}}, "dipole_e_Å": -0.23}, {"state": "the arriving gas", "is": "a molecule of SiH₂I₂", "lengths_Å": {"Si112–I113": 2.44}, "stiff_vibrations_per_cm": [2246, 2263], "bonded_neighbours_Å": {"Si112": "H115 1.48, H116 1.48, I113 2.44, I114 2.44", "I113": "Si112 2.44"}, "loewdin_charges_e": {"Si112": 0.59, "I113": -0.1, "mean of all atoms": 0.06}, "homo_lumo_gap_eV": {"r²SCAN+rVV10": 4.9, "HSE06-D3(BJ)": 5.47}}, {"state": "the adsorbed complex", "is": "a minimum off the path, the lowest that was found with the gas whole, which may lie at another site", "energy_eV": -0.61, "lengths_Å": {"Si112–I113": 2.47, "I113–Si110": 3.24, "I114–Si9": 3.73}, "stiff_vibrations_per_cm": [2168, 2251], "bonded_neighbours_Å": {"Si9": "Si23 2.39, Si20 2.40, Si21 2.40, Si109 2.47", "Si110": "Si16 2.43, Si6 2.45, Si4 2.45, Si2 2.46", "Si112": "H116 1.48, H115 1.48, I114 2.44, I113 2.47", "I113": "Si112 2.47", "I114": "Si112 2.44"}, "loewdin_charges_e": {"Si9": 0.05, "Si110": 0.1, "Si112": 0.57, "I113": 0.01, "I114": -0.03, "mean of all atoms": 0.04}, "gap_eV": {"r²SCAN+rVV10": 0.79, "HSE06-D3(BJ)": 1.11}, "dipole_e_Å": 0.11}, {"state": "the path's start", "is": "a minimum", "energy_eV": -0.45, "lengths_Å": {"Si112–Si3": 3.53, "I113–Si110": 4.51, "Si112–I113": 2.46, "Si110–Si4": 2.47}}, {"state": "the saddle", "is": "a saddle", "energy_eV": -0.35, "lengths_Å": {"Si112–Si3": 2.81, "I113–Si110": 3.72, "Si112–I113": 2.47, "Si110–Si4": 2.48}, "angles_deg": {"I113–Si112–Si3": 89, "Si112–I113–Si110": 123, "Si4–Si110–I113": 169}, "imaginary_wavenumber_per_cm": 23, "stiff_vibrations_per_cm": [2177, 2222], "bonded_neighbours_Å": {"Si3": "Si14 2.34, Si17 2.34, Si15 2.34, Si112 2.81", "Si4": "Si16 2.39, Si13 2.40, Si18 2.40, Si110 2.48", "Si110": "Si16 2.42, Si2 2.45, Si6 2.46, Si4 2.48", "Si112": "H116 1.48, H115 1.48, I113 2.47, I114 2.53, Si3 2.81", "I113": "Si112 2.47"}, "loewdin_charges_e": {"Si3": -0.13, "Si4": 0.07, "Si110": 0.16, "Si112": 0.52, "I113": -0.08, "mean of all atoms": 0.04}, "gap_eV": {"r²SCAN+rVV10": 0.64, "HSE06-D3(BJ)": 0.98}, "dipole_e_Å": -0.84}, {"state": "the path's end", "is": "a minimum", "energy_eV": -2.44, "lengths_Å": {"Si112–Si3": 2.35, "I113–Si110": 2.48, "Si112–I113": 4.79, "Si110–Si4": 2.46}, "stiff_vibrations_per_cm": [2193, 2206], "bonded_neighbours_Å": {"Si3": "Si15 2.34, Si14 2.34, Si17 2.34, Si112 2.35", "Si4": "Si16 2.36, Si18 2.41, Si13 2.41, Si110 2.46", "Si110": "Si4 2.46, Si6 2.46, Si2 2.47, Si16 2.65, I113 2.48", "Si112": "H115 1.49, H116 1.49, Si3 2.35, I114 2.46", "I113": "Si110 2.48"}, "loewdin_charges_e": {"Si3": 0.01, "Si4": 0.03, "Si110": 0.2, "Si112": 0.43, "I113": -0.09, "mean of all atoms": 0.04}, "gap_eV": {"r²SCAN+rVV10": 0.71, "HSE06-D3(BJ)": 1.02}, "dipole_e_Å": -0.34}]}, "structures": {"about": "Positions in Å of the reacting groups and the atoms that hold them, with the vacuum along +z. The slab is periodic in its plane, so two bonded atoms may be printed a cell apart. The minima and saddles are r²SCAN+rVV10's.", "the path's start": "Si2 8.93 0.10 17.58; Si3 5.56 1.92 18.12; Si4 12.10 1.92 17.57; Si6 8.94 3.75 17.57; Si13 13.24 -0.12 17.06; Si14 6.60 0.11 17.05; Si15 3.46 1.92 17.05; Si16 9.99 1.92 16.45; Si17 6.59 3.73 17.05; Si18 13.24 3.97 17.06; Si110 9.98 1.92 18.85; Si112 5.31 1.19 21.56; I113 6.95 -0.57 21.08; I114 4.65 1.08 23.92; H115 5.93 2.50 21.34; H116 4.10 0.94 20.75", "the saddle": "Si2 8.94 0.10 17.58; Si3 5.55 1.92 18.04; Si4 12.09 1.92 17.58; Si6 8.94 3.75 17.58; Si13 13.24 -0.12 17.06; Si14 6.61 0.09 17.04; Si15 3.43 1.93 17.03; Si16 9.98 1.93 16.45; Si17 6.60 3.76 17.04; Si18 13.24 3.97 17.06; Si110 9.97 1.92 18.86; Si112 4.82 1.96 20.75; I113 7.21 1.82 21.36; I114 3.71 2.02 23.03; H115 4.36 3.27 20.25; H116 4.22 0.70 20.25", "the path's end": "Si2 9.01 0.17 17.66; Si3 5.55 1.92 17.75; Si4 12.01 1.92 17.63; Si6 9.01 3.68 17.64; Si13 13.21 -0.10 17.08; Si14 6.69 0.01 17.03; Si15 3.34 1.92 17.00; Si16 9.99 1.92 16.41; Si17 6.69 3.83 17.01; Si18 13.21 3.95 17.08; Si110 10.01 1.94 19.06; Si112 5.52 2.03 20.10; I113 10.09 2.01 21.53; I114 6.32 -0.08 21.09; H115 6.41 3.11 20.60; H116 4.15 2.26 20.61"}, "run_times": ["relaxations with the learned potential PET-MAD and D3(BJ) (111 atoms): 31 s on 8 vCPUs (AMD EPYC).", "search for the step's paths with the learned potential PET-MAD and D3(BJ) (116 atoms): 3,242 s on 16 vCPUs (AMD EPYC).", "r²SCAN+rVV10 relaxation in our DFT code, with the learned potential PET-MAD choosing the steps, 4 runs (111 to 116 atoms): 84 to 425 s each on 16 vCPUs (AMD EPYC, Intel Xeon).", "r²SCAN+rVV10 single point in our DFT code, with a search for lower electronic states, 7 runs (111 to 116 atoms): 177 to 454 s each on 16 vCPUs (AMD EPYC, Intel Xeon).", "r²SCAN+rVV10 relaxation of a molecule in our DFT code, with the learned potential PET-MAD choosing the steps (5 atoms): 22 s on 8 vCPUs (AMD EPYC).", "r²SCAN+rVV10 single point of a molecule in our DFT code, with a search for lower electronic states (5 atoms): 25 s on 8 vCPUs (AMD EPYC).", "r²SCAN+rVV10 search for saddles and their ends in our DFT code, with the learned potential PET-MAD choosing the steps (116 atoms): 5,038 s on 16 vCPUs (Intel Xeon).", "rev-vdW-DF2 single point of a molecule in our DFT code, with a search for lower electronic states (5 atoms): 13 s on 8 vCPUs (AMD EPYC).", "RPBE single point of a molecule in our DFT code, with a search for lower electronic states (5 atoms): 8 s on 8 vCPUs (AMD EPYC).", "HSE06-D3(BJ) single point of a molecule in our DFT code, with a search for lower electronic states (5 atoms): 17 s on 8 vCPUs (AMD EPYC).", "rev-vdW-DF2 single point in our DFT code, with a search for lower electronic states (111 atoms): 335 s on 16 vCPUs (Intel Xeon).", "RPBE single point in our DFT code, with a search for lower electronic states (111 atoms): 130 s on 16 vCPUs (Intel Xeon).", "HSE06-D3(BJ) single point in our DFT code, with a search for lower electronic states (111 atoms): 19 s on one H100.", "rev-vdW-DF2 single points on 3 structures in our DFT code, with a search for lower electronic states (116 atoms): 485 s on 16 vCPUs (Intel Xeon).", "RPBE single points on 3 structures in our DFT code, with a search for lower electronic states (116 atoms): 380 s on 16 vCPUs (Intel Xeon).", "HSE06-D3(BJ) single points on 3 structures in our DFT code, with a search for lower electronic states (116 atoms): 1,595 s on 16 vCPUs (AMD EPYC).", "r²SCAN+rVV10 force constants by finite differences in our DFT code, 4 runs (111 to 116 atoms): 1,029 to 3,071 s each on 16 vCPUs (AMD EPYC, Intel Xeon).", "r²SCAN+rVV10 force constants by finite differences in our DFT code (5 atoms): 101 s on 8 vCPUs (AMD EPYC)."]}